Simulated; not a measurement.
{"formula": "Ba3Rh4Cu2", "space_group": "C2/m", "property": "Bader charges", "method": {"name": "r²SCAN, with Bader's analysis of the density", "program": "our DFT code", "known_error": "In our tests on over 100 crystals, our DFT code's and VASP's mean charges of an element differed by 0.01 e in the median, and by about 0.3 e at most, in perchlorates, where our DFT code's match a calculation with all the electrons."}, "notes": ["Sites are numbered by element in the order of the structure's list, and are given only where an element's atoms differ by 0.05 e or more.", "A Bader charge is not an oxidation state: in a salt it's usually smaller, and in an alloy it also counts how the atoms share the space.", "Our own script averages the atoms' charges, and gives any maximum of the density on a bond between two like atoms of a non-metal or metalloid to those atoms.", "Electrons between the atoms, as in an electride, count as an atom's unless the density has a maximum there."], "caution": "The crystal's structure or ground state is in some doubt; see the notes after the results.", "values": {"mean_charges_e": {"Ba": 1.15, "Rh": -0.75, "Cu": -0.23}, "charges_of_unlike_sites_e": {"Ba1": 1.19, "Ba2": 1.13, "Rh1": -0.88, "Rh2": -0.62}, "mean_basin_volumes_Å3": {"Ba": 27.0, "Rh": 22.9, "Cu": 18.3}}, "structure": {"cell": {"a": 11.217, "b": 4.479, "c": 8.643, "beta": 105.61}, "sites": [["Ba", "2a", 0, 0, 0], ["Ba", "4i", 0.3766, 0, 0.6249], ["Rh", "4i", 0.0842, 0, 0.6319], ["Rh", "4i", 0.237, 0, 0.9189], ["Cu", "4i", 0.3292, 0, 0.2258]], "relaxed_in": "r²SCAN", "starting_structure": "a calculated one from the Alexandria database"}, "ground_state": {"method": "r²SCAN", "program": "our DFT code", "energy_above_hull_meV_per_atom": 8, "magnetic_order": "antiferromagnetic", "kind_of_order_is_decided_in_this_method": false}, "notes_on_the_results": {"notes": ["The remaining notes are on the crystal's structure and ground state.", "The magnetic order is undecided, since the lowest states are too close to rank with confidence. DFT often gives a metal weak moments that the real one lacks, so this one's may not be real.", "The ground state leaves out spin–orbit coupling, which is strong on Rh, and can change or remove the moments, and with them the order and any gap."]}, "run_times": {"this_property": ["Our DFT code, r²SCAN single point with Bader charges (18 atoms, 240 k-points, spin-polarised): 80 s on 16 vCPUs (AMD EPYC)."]}}